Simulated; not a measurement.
{"formula": "FeRuRhSn", "space_group": "F-43m", "property": "orbital make-up of the electronic states", "method": {"name": "r²SCAN, with Löwdin's projections of the states", "program": "our DFT code", "known_error": "In our tests on 61 crystals, our DFT code and VASP agreed within 0.05 eV on a centre and 1 point on a share nine times in ten, but another choice of orbitals often changes a share by 10 to 60% of itself, and typically moves a centre by 0.1 eV, or by 0.3 for an early metal's d and 0.7 for a metal's p."}, "notes": ["Our DFT code projects the states on free atoms' orbitals, made orthogonal by Löwdin's method, and our own script averages over energy, so counts and shares are approximate.", "A shell's centre is the mean energy of the middle 80% of its filled states, over all its element's atoms, and its marks are the means around their 10% and 90% points. Its count includes its share of the bonds, so a formally empty shell has one too.", "Energies are from the Fermi level, and states are counted down to −12 eV, or −17 for Sn 5s and Sn 5p. A shell may have gaps between its marks, so its centre is a mean and needn't be a level. Weight in a distant band can pull a mark far out, and the centre too.", "Densities of states are of both spins, and are converged to about 5%, except beside narrow peaks and in dips. Those at the Fermi level are averaged over about 0.1 eV, so beside a steep edge they take in its tail.", "The rest of the states lies in shells that aren't named, such as most elements' outer s, or in no orbital, as between the atoms. Most metals' empty p shells aren't projected on, so their neighbours' counts and shares take in part of that weight.", "These states are calculated without spin–orbit coupling, which would split Sn 5p.", "The remaining notes are on the crystal's structure and ground state.", "The magnetic orders were compared without spin–orbit coupling, which is strong on Ru, and can change which is lowest.", "r²SCAN can give a metal moments that are too large, or that the real one lacks, and can choose the wrong order."], "values": {"filled_shells": {"Fe 3d": {"electrons_per_atom": 6.4, "centre_eV": -4.15, "lower_mark_eV": -5.7, "upper_mark_eV": -1.8}, "Ru 4d": {"electrons_per_atom": 7.6, "centre_eV": -2.8, "lower_mark_eV": -5.4, "upper_mark_eV": -1.3}, "Rh 4d": {"electrons_per_atom": 8.5, "centre_eV": -3.32, "lower_mark_eV": -5.5, "upper_mark_eV": -1.5}, "Sn 5s": {"electrons_per_atom": 1.3, "centre_eV": -9.2, "lower_mark_eV": -10.4, "upper_mark_eV": -4.5}, "Sn 5p": {"electrons_per_atom": 2.8, "centre_eV": -4.76, "lower_mark_eV": -6.7, "upper_mark_eV": -2.1}}, "states_at_the_fermi_level_per_eV_per_atom": 0.52, "mean_states_per_eV_per_atom_in_ranges_from_the_fermi_level": {"−1.5 to 0 eV": 0.44, "−0.3 to 0 eV": 0.25, "0 to 0.3 eV": 0.84, "0 to 1.5 eV": 1.05}, "shares_at_the_fermi_level_percent": {"Fe 3d": 42, "Rh 4d": 27, "Ru 4d": 15, "Sn 5p": 9, "Sn 5s": 1, "the rest": 7}, "states_at_the_fermi_level_per_eV_per_atom_of_its_element": {"Fe 3d": 0.87, "Ru 4d": 0.3, "Rh 4d": 0.55, "Sn 5s": 0.013, "Sn 5p": 0.18}}, "structure": {"cell": {"a": 6.202}, "sites": [["Fe", "4a", 0, 0, 0], ["Ru", "4c", 0.25, 0.25, 0.25], ["Rh", "4d", 0.75, 0.75, 0.75], ["Sn", "4b", 0.5, 0.5, 0.5]], "relaxed_in": "r²SCAN", "starting_structure": "a calculated one from the Alexandria database"}, "ground_state": {"method": "r²SCAN", "program": "our DFT code", "energy_above_hull_meV_per_atom": 0, "magnetic_order": "ferromagnetic"}, "notes_on_the_results": {"notes": ["Within 1.5 eV of the Fermi level the density of states, per eV and atom and averaged over about 0.1 eV, is highest (1.77) at +0.35 eV. It stays above half of that from +0.18 to +1.28 eV. Within 1.5 eV of the Fermi level it is lowest (0.10) at −0.30 eV."]}, "run_times": {"this_property": ["Our DFT code, r²SCAN single point with density of states (4 atoms, 10×10×10 k-mesh, 18×18×18 k-mesh for the density of states, spin-polarised): 30 s on 4 vCPUs (AMD EPYC)."]}}